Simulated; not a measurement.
{"formula": "K3LuB24", "space_group": "Amm2", "property": "band gap", "method": {"name": "HSE06, without phonons or spin–orbit coupling", "program": "dft", "known_error": "In our tests HSE06 closed several narrow gaps, of up to 0.3 eV, and an optical one of 0.75 eV. A zero can also be false where the real crystal has a lower symmetry."}, "structure": {"cell": {"a": 16.719, "b": 5.88, "c": 5.946}, "sites": [["K", "2a", 0, 0, 0], ["K", "4c", 0.2498, 0, 0.0005], ["Lu", "2b", 0.5, 0, 0.9226], ["B", "4c", 0.05, 0, 0.5], ["B", "4c", 0.2011, 0, 0.5], ["B", "4c", 0.3029, 0, 0.5002], ["B", "4c", 0.4512, 0, 0.4969], ["B", "8f", 0.126, 0.1509, 0.3499], ["B", "8f", 0.126, 0.1509, 0.6501], ["B", "8f", 0.379, 0.1498, 0.3513], ["B", "8f", 0.3784, 0.1501, 0.6473]], "relaxed_in": "r²SCAN", "starting_structure": "a guess, made by putting other elements into another crystal's structure, and relaxing or resizing it with learned potentials"}, "values": {"band_gap_eV": 0.0}, "ground_state": {"method": "r²SCAN", "program": "dft", "energy_above_hull_meV_per_atom": 0, "band_gap_eV": 0.0, "magnetic_order": "none"}, "run_times": {"this_property": ["HSE06 single point with band energies (28 atoms, 50 k-points, bands at 8 k-points): 1.7 min on 16 vCPUs (Intel Xeon)."]}}